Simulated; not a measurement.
{"formula": "BaZnSiO4", "space_group": "Cm", "property": "electric field gradients and quadrupole couplings", "method": {"name": "r²SCAN", "program": "dft", "known_error": "In our tests on 74 crystals, 83 quadrupole couplings of various elements lay typically 10% from the measured ones, and within 25% four times in five, though small ones can be far off."}, "notes": ["The gradients are for atoms at rest. Vzz is the tensor's principal value of largest size. A coupling is the size of eQVzz/h, for the isotope's tabulated quadrupole moment Q (Stone, IAEA, INDC(NDS)-0833, 2021). A site's number counts its element's sites in the structure's order.", "The remaining notes are on the crystal's structure and ground state.", "The gap in r²SCAN is typically 20 to 30% too narrow, by our tests."], "caution": "Some of these results are doubtful; see the notes after them.", "structure": {"cell": {"a": 9.157, "b": 5.585, "c": 5.164, "beta": 123.93}, "sites": [["Ba", "2a", 0, 0, 0], ["Zn", "2a", 0.2782, 0, 0.7747], ["Si", "2a", 0.5215, 0, 0.5176], ["O", "2a", 0.3278, 0, 0.1883], ["O", "2a", 0.498, 0, 0.809], ["O", "4b", 0.1309, 0.2641, 0.5337]], "relaxed_in": "r²SCAN", "starting_structure": "a calculated one from the Open Quantum Materials Database"}, "values": {"sites": {"Ba": {"Vzz_1e21_V_per_m2": 9.14, "asymmetry": 0.45, "isotope": "137Ba", "quadrupole_coupling_size_MHz": 52.2, "highest_NQR_line_MHz": 27.0}, "Zn": {"Vzz_1e21_V_per_m2": 1.56, "asymmetry": 0.95, "Vzz_axis": "along b", "isotope": "67Zn", "quadrupole_coupling_size_MHz": 4.62, "highest_NQR_line_MHz": 1.23}, "Si": {"Vzz_1e21_V_per_m2": -0.178, "asymmetry": 0.25}, "O1": {"Vzz_1e21_V_per_m2": 5.82, "asymmetry": 0.46, "isotope": "17O", "quadrupole_coupling_size_MHz": 3.6, "highest_NQR_line_MHz": 1.04}, "O2": {"Vzz_1e21_V_per_m2": 5.7, "asymmetry": 0.22, "isotope": "17O", "quadrupole_coupling_size_MHz": 3.53, "highest_NQR_line_MHz": 1.05}, "O3": {"Vzz_1e21_V_per_m2": 6.41, "asymmetry": 0.22, "isotope": "17O", "quadrupole_coupling_size_MHz": 3.97, "highest_NQR_line_MHz": 1.18}}}, "ground_state": {"method": "r²SCAN", "program": "dft", "energy_above_hull_meV_per_atom": 83, "magnetic_order": "none"}, "notes_on_the_results": {"notes": ["Where the asymmetry is near 1, Vzz's sign and axis say little.", "The remaining notes are on the crystal's structure and ground state.", "Another structure of this formula, one from the Materials Project in space group P6_3, lies 73 meV per atom below the crystal."]}, "run_times": {"this_property": ["r²SCAN single point with electric field gradients (7 atoms, 7×7×7 k-mesh): 20 s on 4 vCPUs (Intel Xeon)."]}}